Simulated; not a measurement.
{"formula": "VOF", "space_group": "Ama2", "property": "Bader charges", "method": {"name": "r²SCAN+U (U = 1 eV on V), with Bader's analysis of the density", "program": "our DFT code", "known_error": "In our tests on over 100 crystals, our DFT code's and VASP's mean charges of an element differed by 0.01 e in the median, and by about 0.3 e at most, in perchlorates, where our DFT code's match a calculation with all the electrons."}, "notes": ["A Bader charge is not an oxidation state: in a salt it's usually smaller, and in an alloy it also counts how the atoms share the space.", "Our own script averages the atoms' charges, and gives any maximum of the density on a bond between two like atoms of a non-metal or metalloid to those atoms.", "The remaining notes are on the crystal's structure and ground state.", "In our tests on oxides, the gap in r²SCAN with a U missed measured ones by 0.5 eV on average, and was about as often too wide as too narrow.", "r²SCAN+U can choose the wrong magnetic order, or give one to a crystal that really has none."], "values": {"mean_charges_e": {"V": 2.0, "O": -1.22, "F": -0.78}, "mean_basin_volumes_Å3": {"V": 8.2, "O": 12.9, "F": 11.9}}, "structure": {"cell": {"a": 12.301, "b": 6.564, "c": 6.537}, "sites": [["V", "4a", 0, 0, 0], ["V", "4b", 0.25, 0.0073, 0.0604], ["V", "8c", 0.1244, 0.4687, 0.0302], ["O", "4a", 0, 0, 0.7125], ["O", "4b", 0.25, 0.4923, 0.8461], ["O", "8c", 0.1243, 0.1829, 0.0295], ["F", "4a", 0, 0, 0.3208], ["F", "4b", 0.25, 0.4757, 0.2415], ["F", "8c", 0.1255, 0.2905, 0.5286]], "relaxed_in": "r²SCAN+U (U = 1 eV on V)", "starting_structure": "a calculated one from the Alexandria database"}, "ground_state": {"method": "r²SCAN+U", "program": "our DFT code", "energy_above_hull_meV_per_atom": 8, "magnetic_order": "ferromagnetic"}, "notes_on_the_results": {"notes": ["The remaining notes are on the crystal's structure and ground state.", "The crystal lies 8 meV per atom above another structure of this formula, one from our own calculations in space group Pmn2_1."]}, "run_times": {"this_property": ["Our DFT code, r²SCAN+U single point with Bader charges (24 atoms, 144 k-points, spin-polarised): 78 s on 16 vCPUs (AMD EPYC)."]}}